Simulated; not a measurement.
{"formula": "La2Mg3Ag2", "space_group": "C2/m", "property": "Bader charges", "method": {"name": "r²SCAN, with Bader's analysis of the density", "program": "our DFT code", "known_error": "In our tests on over 100 crystals, our DFT code's and VASP's mean charges of an element differed by 0.01 e in the median, and by about 0.3 e at most, in perchlorates, where our DFT code's match a calculation with all the electrons."}, "notes": ["Sites are numbered by element in the order of the structure's list, and are given only where an element's atoms differ by 0.05 e or more.", "A Bader charge is not an oxidation state: in a salt it's usually smaller, and in an alloy it also counts how the atoms share the space.", "Our own script averages the atoms' charges, and gives any maximum of the density on a bond between two like atoms of a non-metal or metalloid to those atoms.", "Electrons between the atoms, as in an electride, count as an atom's unless the density has a maximum there."], "caution": "The crystal's structure or ground state is in some doubt; see the notes after the results.", "values": {"mean_charges_e": {"La": 1.12, "Mg": 0.87, "Ag": -2.43}, "charges_of_unlike_sites_e": {"Mg1": 1.03, "Mg2": 0.79}, "mean_basin_volumes_Å3": {"La": 28.1, "Mg": 14.2, "Ag": 40.6}}, "structure": {"cell": {"a": 10.635, "b": 4.729, "c": 7.81, "beta": 113.49}, "sites": [["La", "4i", 0.3617, 0, 0.2199], ["Mg", "2a", 0, 0, 0], ["Mg", "4i", 0.1307, 0, 0.4358], ["Ag", "4i", 0.3509, 0, 0.7887]], "relaxed_in": "r²SCAN", "starting_structure": "a calculated one from the Alexandria database"}, "ground_state": {"method": "r²SCAN", "program": "our DFT code", "energy_above_hull_meV_per_atom": 10, "magnetic_order": "ferromagnetic", "kind_of_order_is_decided_in_this_method": false}, "notes_on_the_results": {"notes": ["The remaining notes are on the crystal's structure and ground state.", "The magnetic order is undecided, since a rougher run with opposed spins, which are slight within the atomic spheres, ended near or below parallel spins and wasn't followed up. DFT often gives a metal weak moments that the real one lacks, so this one's may not be real."]}, "run_times": {"this_property": ["Our DFT code, r²SCAN single point with Bader charges (7 atoms, 480 k-points, spin-polarised): 46 s on 16 vCPUs (AMD EPYC)."]}}